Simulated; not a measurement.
{"formula": "SrZnOS", "space_group": "P2_12_12_1", "property": "relaxed structure and formation energy", "method": {"name": "r²SCAN", "program": "dft", "known_error": "On compounds other than oxides and halides in our tests, it missed measured formation enthalpies by 0.06 eV per atom and volumes by 1.6% on average. Its competing phases and elements may have used any of our builds. Put on one zero, their energies agreed within 0.13 meV per atom in nine of ten, but about one magnetic run in fifty ended in another state."}, "notes": ["A learned potential took the relaxation's first steps, and DFT finished it. No distortion of lower symmetry was looked for, except any that an order of spins or orbitals brings, so the crystal may be unstable against one.", "The hull is built from a list of measured and predicted phases of these elements, in the same method. Most of those were relaxed by a learned potential and then loosely by DFT, which in a few left the potential's cell as it was.", "The gap in r²SCAN is typically 20 to 30% too narrow, by our tests."], "values": {"formation_energy_eV_per_atom": -2.012, "energy_above_hull_meV_per_atom": 42, "cohesive_energy_eV_per_atom": 4.28, "band_gap_eV": 3.25, "gap_is_direct": true, "least_direct_gap_eV": 3.25, "density_g_per_cm3": 4.41, "volume_Å3_per_atom": 18.93, "magnetic_order": "none", "dimensions_of_bonding": 3, "is_polar": false, "nearest_neighbours_Å": {"Zn–O": 1.94, "Zn–S": 2.33, "Sr–O": 2.44}, "neighbours": {"Sr": "3 O (1 at 2.44, 1 at 2.55 and 1 at 2.81 Å), 4 S at 2.99 to 3.26 Å and 2 Zn at 3.09 and 3.11 Å", "Zn": "2 O at 1.94 and 1.98 Å (114° apart) and 2 S at 2.33 and 2.37 Å [ZnO₂S₂ tetrahedron, angles 102 to 114°]", "O": "2 Zn at 1.94 and 1.98 Å (136° apart) and 3 Sr (1 at 2.44, 1 at 2.55 and 1 at 2.81 Å)", "S": "2 Zn at 2.33 and 2.37 Å (120° apart) and 4 Sr at 2.99 to 3.26 Å"}, "shortest_distances_of_other_pairs_Å": {"Zn–Zn": 3.62, "Sr–Sr": 3.91}, "lowest_mixture_of_other_formulas": [{"formula": "ZnO", "space_group": "P6_3mc", "share_of_atoms": 0.5, "formation_energy_eV_per_atom": -1.636, "structure_is_from": "the Materials Project"}, {"formula": "SrS", "space_group": "Fm-3m", "share_of_atoms": 0.5, "formation_energy_eV_per_atom": -2.464, "structure_is_from": "the Materials Project"}], "energy_above_that_mixture_meV_per_atom": 39}, "structure": {"cell": {"a": 5.942, "b": 6.692, "c": 7.617}, "sites": [["Sr", "4a", 0.0978, 0.022, 0.1415], ["Zn", "4a", 0.0777, 0.6616, 0.8882], ["O", "4a", 0.1334, 0.208, 0.4156], ["S", "4a", 0.1126, 0.3186, 0.8473]], "relaxed_in": "r²SCAN", "before_relaxation": {"source": "a calculated one from the Open Quantum Materials Database", "space_group": "P2_12_12_1", "cell": {"a": 5.987, "b": 6.694, "c": 7.63}, "sites": [["Sr", "4a", 0.0962, 0.0204, 0.1416], ["Zn", "4a", 0.076, 0.6604, 0.8845], ["O", "4a", 0.1338, 0.207, 0.4142], ["S", "4a", 0.1148, 0.3154, 0.8502]]}}, "notes_on_the_results": {"notes": ["Through its 3 O and 4 S, Sr shares a face with 1 Zn, edges with 6 Sr and 3 Zn, and corners with 6 Sr and 5 Zn. Through its 2 O and 2 S, Zn shares a face with 1 Sr, edges with 3 Sr, and corners with 5 Sr and 4 Zn (Zn–O/S–Zn 120 to 136°).", "The formation energy is relative to fcc Sr (ferromagnetic in r²SCAN, unlike the real metal; the moments lower that metal by about 8 meV per Sr atom), hcp Zn, O₂ molecules and orthorhombic S₈.", "The crystal lies 42 meV per atom above another structure of this formula, one from OQMD in space group P6_3mc. That structure has a formation energy of −2.054 eV per atom and 19.2 Å³ per atom, and is listed with 8 atoms in its primitive cell. On its own mesh of k-points, that structure's gap is 3.1 eV in r²SCAN.", "No moments survive from a start with parallel spins.", "The band gap is direct, at Γ."]}, "run_times": {"relaxation_and_ground_state": ["The learned potential PET-MAD, first guess at the structure, which DFT may not use (16 atoms): 14 s on 4 vCPUs (AMD EPYC).", "r²SCAN single point, 2 runs (16 atoms): 53 s (144 k-points) and 61 s (36 k-points, spin-polarised) on 4 vCPUs (Intel Xeon).", "r²SCAN relaxation (16 atoms, 36 k-points, 5 steps): 22 s on 4 vCPUs (Intel Xeon).", "r²SCAN single point with band energies (16 atoms, 36 k-points, bands at 72 k-points): 23 s on 16 vCPUs (Intel Xeon).", "r²SCAN single point with band energies (16 atoms, 36 k-points, bands at 4 k-points): 16 s on 4 vCPUs (Intel Xeon).", "Together these used 17 vCPU-minutes."]}}